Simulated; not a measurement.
{"formula": "C26H26Br2O2P2", "space_group": "P-1", "property": "relaxed structure and formation energy", "method": {"name": "r²SCAN+rVV10", "program": "dft", "known_error": "On molecular and organic crystals with hydrogen in our tests, none with a Hubbard U, it put 14 formation energies 0.1 eV per atom below their measured enthalpies, and made volumes 5% too small, on average. Its competing phases and elements may have used any of our builds. Put on one zero, their energies agreed within 0.13 meV per atom in nine of ten, but about one magnetic run in fifty ended in another state."}, "notes": ["The hull is built from a list of measured and predicted phases of these elements, in the same method. Most of those were relaxed by a learned potential and then loosely by DFT, which in a few left the potential's cell as it was.", "The formation energy leaves out zero-point energy, which matters with so much hydrogen.", "The cohesive energy is relative to free atoms, and not to free molecules.", "An organic compound can lie far above the hull and still keep, since its bonds change only over high barriers.", "The groups are judged by their atoms' distances, and leave out bonds to metals.", "A label such as C1 counts that element's sites, in the structure's order.", "Our list of phases has no other structure of this formula, so none was compared.", "In a crystal of molecules, the gap in r²SCAN+rVV10 was typically 35 to 45% narrower than by G₀W₀ in our tests."], "caution": "Some of these results are doubtful; see the notes after them.", "values": {"formation_energy_eV_per_atom": -0.149, "energy_above_hull_meV_per_atom": 138, "cohesive_energy_eV_per_atom": 4.92, "band_gap_eV": 3.48, "gap_is_direct": true, "least_direct_gap_eV": 3.48, "density_g_per_cm3": 1.62, "volume_Å3_per_atom": 10.44, "magnetic_order": "none", "covalent_groups_of_non_metals_per_formula_unit": {"C26H26O2P2": 1}, "dimensions_of_bonding": 0, "is_polar": false, "nearest_neighbours_Å": {"H–O": 1.03, "C–H": 1.08, "C–C": 1.39, "P–O": 1.56, "H–Br": 1.98}, "neighbours": {"C1, C2, C5, C7, C8, C9, C10, C11, C12 and C13": "1 H at 1.08 to 1.09 Å and 2 C at 1.39 to 1.40 Å (C–C–C 119 to 120°)", "C3": "2 H at 1.09 and 1.10 Å (108° apart), 1 C at 1.53 Å and 1 P at 1.80 Å (C–C–P 112°)", "C4 and C6": "2 C at 1.40 Å (120° apart) and 1 P at 1.77 to 1.78 Å", "H1, H2, H3, H4, H5, H6, H8, H9, H10, H11, H12 and H13": "1 C at 1.08 to 1.10 Å", "H7": "1 O at 1.03 Å, facing 1 Br at 1.98 Å (O–H···Br 173°)", "P": "1 O at 1.56 Å and 3 C (1 at 1.77, 1 at 1.78 and 1 at 1.80 Å)", "O": "1 H at 1.03 Å and 1 P at 1.56 Å", "Br": "1 H at 1.98 Å"}, "lowest_mixture_of_other_formulas": [{"formula": "C4H12PBr", "space_group": "P6_3mc", "share_of_atoms": 0.497, "formation_energy_eV_per_atom": -0.288}, {"formula": "C", "share_of_atoms": 0.319}, {"formula": "CH4", "space_group": "I-43m", "share_of_atoms": 0.095, "formation_energy_eV_per_atom": -0.258, "structure_is_from": "the Materials Project"}, {"formula": "H3PO4", "space_group": "P2_1/c", "share_of_atoms": 0.055, "formation_energy_eV_per_atom": -1.641, "structure_is_from": "the Materials Project"}, {"formula": "(H3O)Br", "space_group": "R3m", "share_of_atoms": 0.035, "formation_energy_eV_per_atom": -0.827, "structure_is_from": "the Materials Project"}], "energy_above_that_mixture_meV_per_atom": 138}, "structure": {"cell": {"a": 6.79, "b": 9.045, "c": 10.657, "alpha": 109.89, "beta": 92.91, "gamma": 98.29}, "sites": [["C", "2i", 0.0329, 0.3298, 0.3125], ["C", "2i", 0.0393, 0.5295, 0.6706], ["C", "2i", 0.0531, 0.0573, 0.5676], ["C", "2i", 0.0897, 0.7984, 0.6705], ["C", "2i", 0.1191, 0.2884, 0.8821], ["C", "2i", 0.1316, 0.1271, 0.8527], ["C", "2i", 0.2327, 0.4032, 0.9935], ["C", "2i", 0.2331, 0.5166, 0.6372], ["C", "2i", 0.2834, 0.7852, 0.6348], ["C", "2i", 0.2526, 0.0816, 0.9383], ["C", "2i", 0.354, 0.6439, 0.6183], ["C", "2i", 0.3582, 0.3579, 0.076], ["C", "2i", 0.3656, 0.1975, 0.0497], ["H", "2i", 0.0006, 0.172, 0.5954], ["H", "2i", 0.0199, 0.3236, 0.8187], ["H", "2i", 0.0606, 0.5696, 0.3188], ["H", "2i", 0.1831, 0.3193, 0.286], ["H", "2i", 0.2261, 0.5287, 0.0165], ["H", "2i", 0.2164, 0.0807, 0.5681], ["H", "2i", 0.3002, 0.9632, 0.2951], ["H", "2i", 0.2914, 0.4074, 0.6254], ["H", "2i", 0.2592, 0.9566, 0.9175], ["H", "2i", 0.3781, 0.8835, 0.6194], ["H", "2i", 0.4478, 0.4496, 0.1618], ["H", "2i", 0.5039, 0.6338, 0.5901], ["H", "2i", 0.5419, 0.8375, 0.8831], ["P", "2i", 0.0029, 0.9821, 0.7012], ["O", "2i", 0.228, 0.0562, 0.2943], ["Br", "2i", 0.4102, 0.7776, 0.3092]], "relaxed_in": "r²SCAN+rVV10", "before_relaxation": {"source": "a measured one from the Crystallography Open Database", "space_group": "P-1", "cell": {"a": 6.846, "b": 9.187, "c": 10.972, "alpha": 109.03, "beta": 97.3, "gamma": 97.68}, "sites": [["C", "2i", 0.0212, 0.312, 0.2998], ["C", "2i", 0.0445, 0.5484, 0.6836], ["C", "2i", 0.0521, 0.0581, 0.567], ["C", "2i", 0.0949, 0.8065, 0.6736], ["C", "2i", 0.1098, 0.2788, 0.8873], ["C", "2i", 0.1498, 0.1314, 0.8478], ["C", "2i", 0.2224, 0.3939, 0.9994], ["C", "2i", 0.223, 0.5271, 0.6427], ["C", "2i", 0.2734, 0.7853, 0.63], ["C", "2i", 0.304, 0.1012, 0.9208], ["C", "2i", 0.337, 0.6453, 0.6152], ["C", "2i", 0.3702, 0.3628, 0.072], ["C", "2i", 0.414, 0.2202, 0.033], ["H", "2i", 0.0015, 0.1575, 0.5823], ["H", "2i", 0.0033, 0.3032, 0.8375], ["H", "2i", 0.0345, 0.5335, 0.2994], ["H", "2i", 0.1442, 0.2969, 0.2706], ["H", "2i", 0.1935, 0.4968, 0.0246], ["H", "2i", 0.1977, 0.0808, 0.5674], ["H", "2i", 0.266, 0.966, 0.306], ["H", "2i", 0.2687, 0.4315, 0.6332], ["H", "2i", 0.3363, 0.9995, 0.8957], ["H", "2i", 0.351, 0.8659, 0.6106], ["H", "2i", 0.4434, 0.4413, 0.1506], ["H", "2i", 0.4599, 0.6296, 0.5859], ["H", "2i", 0.4769, 0.8014, 0.9173], ["P", "2i", 0.0134, 0.9879, 0.6986], ["O", "2i", 0.2256, 0.0534, 0.2965], ["Br", "2i", 0.4072, 0.7723, 0.3187]]}}, "measured": ["Measured at 173 K: a = 6.846 Å, b = 9.187 Å, c = 10.972 Å, α = 109.03°, β = 97.30° and γ = 97.68° (Inorganic Chemistry, 2008; COD 4304052). The relaxed volume is 4.8% smaller. In the measured cell, the relaxed fractional coordinates put the farthest atom 0.73 Å from its measured place. One P atom's nearest O in the measured crystal lies at 1.64 Å, and in the relaxed one those two lie 1.56 Å apart. One C atom's 2 nearest C in the measured crystal lie at a mean of 1.36 Å, and in the relaxed one the same atoms lie at a mean of 1.40 Å. Either the calculation or the measurement may be at fault, since published coordinates are often much less sure than the cell."], "notes_on_the_results": {"notes": ["DFT reaches this structure both by itself and after a learned potential has taken the relaxation's first steps. No distortion of lower symmetry was looked for, except any that an order of spins or orbitals brings, so the crystal may be unstable against one.", "The crystal's relaxation moved far from the starting structure.", "The strongest bonds, judged by their lengths, form separate C₂₆H₂₆P₂O₂ groups and single Br atoms, and the shortest contact between those is H–Br at 1.98 Å. Between atoms other than H it is O–Br at 3.01 Å.", "The formation energy is relative to graphite, H₂ molecules, black P (measured enthalpies usually start from red P or else from white P, which lies higher), O₂ molecules and solid Br₂.", "No moments survive from a start with parallel spins.", "The band gap is direct, at the zone-boundary point k = (0.5, −0.5, 0). Here k is in the reciprocal axes of the conventional cell."]}, "run_times": {"relaxation_and_ground_state": ["The learned potential PET-MAD, first guess at the structure, which DFT may not use (58 atoms): 35 s on 4 vCPUs (AMD EPYC).", "r²SCAN+rVV10 single point, 2 runs (58 atoms, spin-polarised): 13 s (18 k-points) and 17 s (24 k-points) on 16 vCPUs (AMD EPYC).", "r²SCAN+rVV10 relaxation, 5 runs (58 atoms): from 12 s (12 k-points, 4 steps) to 37 s (18 k-points, 14 steps) on 16 vCPUs (AMD EPYC), summing to 1.8 min.", "r²SCAN+rVV10 single point with band energies, 3 runs (58 atoms, 24 k-points): from 13 s (bands at 15 k-points) to 25 s (bands at 78 k-points) on 16 vCPUs (AMD EPYC), summing to 57 s.", "Together these used 54 vCPU-minutes."]}}